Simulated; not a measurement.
{"formula": "NbW3(PO4)6", "space_group": "P1", "property": "effective masses", "method": {"name": "r²SCAN+U without spin–orbit coupling or phonons, as the bare bands' conductivity masses, averaged over each edge's carriers at 300 K", "program": "The DFT code and BoltzTraP2 26.3.1"}, "notes": ["A carrier's mass is the harmonic mean over directions.", "The distance to the next band is the least at one k-point, among the states within 0.1 eV of the edge.", "A density-of-states mass is that of one band with both spins which would hold as many carriers.", "Spin–orbit coupling on its heavy atoms can change the masses markedly.", "The moments are held in their order, which a real crystal may have lost at 300 K. Another order, even of nearly the same energy, can halve or double a heavy mass.", "Values are capped at 50 mₑ. A heavier mass is only rough, and the interpolation's noise can make it far too light.", "These masses can depend strongly on the U, and with the same U two codes differed by a quarter in one of our tests. Real carriers in such a crystal may hop as small polarons, which are left out.", "Coordinates of k are in the reciprocal axes of the conventional cell.", "The remaining notes are on the crystal's structure and ground state.", "The gap in r²SCAN+U may be too narrow, but a U on Mo or W can also open a gap in a crystal that is really a metal.", "The magnetic orders were compared without spin–orbit coupling, which is strong on W, and can change which is lowest.", "r²SCAN+U can choose the wrong magnetic order, or give one to a crystal that really has none.", "With a U, an order of the d orbitals can distort a crystal far more than it really does."], "caution": "Some of these results are doubtful; see the notes after them.", "values": {"electron_mass_mₑ": 3.6, "electron_masses_by_direction_mₑ": {"at 11° from c": 2.5, "at 16° from the normal to the bc plane": 3.3, "at 21° from [11−1]": 7.2}, "electron_density_of_states_mass_mₑ": 2.4, "effective_density_of_conduction_states_at_300_K_per_cm3": 9.2e+19, "conduction_bottom_at": "zone-boundary point k = (0.5, 0.5, 0)", "distance_to_the_next_conduction_band_of_its_spin_eV": 0.04, "distance_to_the_conduction_bottom_of_the_other_spin_eV": 0.42, "hole_mass_mₑ": 28, "hole_masses_by_direction_mₑ": {"at 17° from b": 19, "at 18° from the normal to the ab plane": 27, "at 15° from the normal to the bc plane": "over 50"}, "hole_density_of_states_mass_mₑ": 10, "effective_density_of_valence_states_at_300_K_per_cm3": 8.3e+20, "valence_top_at": "near k = (0.23, 0.03, 0.25)", "distance_to_the_next_valence_band_of_its_spin_eV": 0.0, "distance_to_the_valence_top_of_the_other_spin_eV": 2.67}, "structure": {"cell": {"a": 8.638, "b": 8.665, "c": 8.871, "alpha": 61.23, "beta": 61.58, "gamma": 60.24}, "sites": [["Nb", "1a", 0, 0, 0], ["W", "1a", 0.217, 0.2113, 0.3554], ["W", "1a", 0.4962, 0.5032, 0.5039], ["W", "1a", 0.7149, 0.7174, 0.8554], ["P", "1a", 0.1135, 0.8222, 0.6744], ["P", "1a", 0.3267, 0.6042, 0.1749], ["P", "1a", 0.3858, 0.1153, 0.6804], ["P", "1a", 0.6035, 0.8959, 0.1774], ["P", "1a", 0.8252, 0.3881, 0.6757], ["P", "1a", 0.889, 0.3273, 0.1797], ["O", "1a", 0.0755, 0.2609, 0.2162], ["O", "1a", 0.1034, 0.8549, 0.8363], ["O", "1a", 0.1636, 0.7939, 0.1456], ["O", "1a", 0.1813, 0.969, 0.4976], ["O", "1a", 0.2053, 0.1039, 0.8413], ["O", "1a", 0.2616, 0.4527, 0.2098], ["O", "1a", 0.2676, 0.6299, 0.6666], ["O", "1a", 0.3408, 0.1718, 0.5068], ["O", "1a", 0.3597, 0.5692, 0.3492], ["O", "1a", 0.4236, 0.2792, 0.6612], ["O", "1a", 0.4575, 0.0854, 0.2048], ["O", "1a", 0.5024, 0.6018, 0.0176], ["O", "1a", 0.5463, 0.9342, 0.694], ["O", "1a", 0.5679, 0.7326, 0.3509], ["O", "1a", 0.5964, 0.8851, 0.0176], ["O", "1a", 0.6373, 0.4357, 0.6504], ["O", "1a", 0.7262, 0.3501, 0.3527], ["O", "1a", 0.7955, 0.9, 0.1439], ["O", "1a", 0.8257, 0.5498, 0.694], ["O", "1a", 0.8459, 0.2092, 0.8409], ["O", "1a", 0.8813, 0.5017, 0.0197], ["O", "1a", 0.9024, 0.1618, 0.1447], ["O", "1a", 0.9288, 0.8327, 0.69], ["O", "1a", 0.9776, 0.3465, 0.5046]], "relaxed_in": "r²SCAN+U (U = 3 eV on W)", "starting_structure": "a calculated one from the Materials Project"}, "ground_state": {"method": "r²SCAN+U", "program": "dft", "energy_above_hull_meV_per_atom": 15, "magnetic_order": "ferromagnetic"}, "notes_on_the_results": {"notes": ["Holes, whose edge lies at a point near k = (0.23, 0.03, 0.25): 18.6 mₑ at 17° from b, 26.8 at 18° from the normal to the ab plane and 61 at 15° from the normal to the bc plane, with a harmonic mean of 28.0. Their density-of-states mass, that of one band with both spins which would hold as many carriers as all their valleys do, is 10.3 mₑ. At the edge's own wavevector, the next band of its spin lies 0.09 eV lower. Among the states within 0.1 eV of the edge, that vertical distance falls to zero. The other spin's edge lies about 2.67 eV lower.", "The remaining notes are on the crystal's structure and ground state.", "The crystal's relaxation began in space group R3 with 34 atoms in the primitive cell, and didn't keep that symmetry.", "Started from a learned potential's guess instead, DFT relaxes the crystal into another form, with space group P1 and 14.17 Å³ per atom, which is 15 meV per atom lower.", "The crystal lies 15 meV per atom above another structure of this formula, one from the Materials Project in space group P1 too but with its atoms arranged differently."], "on_the_method": {"known_error": "We have no test on magnets or on bands as narrow as its electrons' and holes', whose masses depend strongly on the functional and the U, and whose real carriers often hop as small polarons."}}, "run_times": {"this_property": ["r²SCAN+U single point with band energies, 6 runs (34 atoms, 108 k-points, spin-polarised): from 99 s (bands at 1 k-point) to 4.8 min (bands at 320 k-points) on 16 vCPUs (AMD EPYC), summing to 20 min.", "BoltzTraP2, band interpolation and Boltzmann transport (34 atoms, 9 bands, 379 irreducible k-points): 5 s on 4 vCPUs (Intel Xeon).", "Together these used 5.4 vCPU-hours."]}}